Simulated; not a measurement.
{"formula": "Pt4AuZn10", "space_group": "R-3m", "property": "electric field gradients and quadrupole couplings", "method": {"name": "r²SCAN", "program": "dft", "known_error": "These runs use's own PAW data, which differ from the ground state's."}, "notes": ["The gradients are for atoms at rest. Vzz is the tensor's principal value of largest size. A coupling is the size of eQVzz/h, for the isotope's tabulated quadrupole moment Q (Stone, IAEA, INDC(NDS)-0833, 2021). A site's number counts its element's sites in the structure's order.", "Spin–orbit coupling is left out, which can move the gradients at and beside Pt and Au. In our tests it moved some heavy elements' by next to nothing, and Bi's in Bi₂Se₃ by over half."], "caution": "Some of these results are doubtful; see the notes after them.", "values": {"sites": {"Pt1": {"Vzz_1e21_V_per_m2": 2.49, "asymmetry": 0.0}, "Pt2": {"Vzz_1e21_V_per_m2": null}, "Au": {"Vzz_1e21_V_per_m2": 7.14, "asymmetry": 0.0, "Vzz_axis": "along c (towards a neighbouring Zn)", "isotope": "197Au", "quadrupole_coupling_size_MHz": 94.4, "highest_NQR_line_MHz": 47.2}, "Zn1": {"Vzz_1e21_V_per_m2": 3.2, "asymmetry": 0.0, "isotope": "67Zn", "quadrupole_coupling_size_MHz": 9.44, "highest_NQR_line_MHz": 2.83}, "Zn2": {"Vzz_1e21_V_per_m2": 0.33, "asymmetry": 0.0, "isotope": "67Zn", "quadrupole_coupling_size_MHz": 0.966, "highest_NQR_line_MHz": 0.29}, "Zn3": {"Vzz_1e21_V_per_m2": 0.48, "asymmetry": 0.0, "isotope": "67Zn", "quadrupole_coupling_size_MHz": 1.41, "highest_NQR_line_MHz": 0.422}, "Zn4": {"Vzz_1e21_V_per_m2": -2.4, "asymmetry": 0.0, "isotope": "67Zn", "quadrupole_coupling_size_MHz": 7.08, "highest_NQR_line_MHz": 2.12}, "Zn5": {"Vzz_1e21_V_per_m2": 0.85, "asymmetry": 0.0, "isotope": "67Zn", "quadrupole_coupling_size_MHz": 2.52, "highest_NQR_line_MHz": 0.756}}}, "structure": {"cell": {"a": 4.216, "c": 50.668}, "sites": [["Pt", "6c", 0, 0, 0.1998], ["Pt", "6c", 0, 0, 0.401], ["Au", "3a", 0, 0, 0], ["Zn", "6c", 0, 0, 0.0527], ["Zn", "6c", 0, 0, 0.1495], ["Zn", "6c", 0, 0, 0.25], ["Zn", "6c", 0, 0, 0.3514], ["Zn", "6c", 0, 0, 0.4515]], "relaxed_in": "r²SCAN", "starting_structure": "a calculated one from the Alexandria database"}, "ground_state": {"method": "r²SCAN", "program": "dft", "energy_above_hull_meV_per_atom": 97, "magnetic_order": "none"}, "notes_on_the_results": {"notes": ["In 10²¹ V/m², Vzz comes out as +0.59 (asymmetry 0.00) at Pt2. That isn't given as a value, since it changes much with the k-points.", "At Au, a coarser mesh of k-points changes the gradient by 8%.", "By Löwdin's projections in the DFT code, Au's d orbitals hold 9.80 electrons, and dxy + dx²−y² − (dxz + dyz)/2 − dz² is 0.00, with z along the axis of Vzz. These counts move charge from anions to cations, so they compare only between sites with like neighbours, and to about 0.03 electron. A positive imbalance makes Vzz more positive, but uneven p orbitals, which aren't counted, often outweigh it.", "The gradient at Pt1 is what is left of large parts that cancel.", "The gradient at Au is less sure than the known error says. Those of linear gold(I) were 11 to 38% too small, and those of square-planar gold(III) up to 1.9 mm/s off, most of all where the measured one is near zero.", "At Pt1, Zn1, Zn2, Zn3, Zn4 and Zn5, a coarser mesh of k-points may change the gradient by up to a quarter, or by 0.04 × 10²¹ V/m² where it is small.", "We haven't compared a gradient at Pt1 with measurement, so the known error doesn't cover it."]}, "run_times": {"this_property": ["r²SCAN single point with electric field gradients (15 atoms, 675 k-points): 73 s on 4 vCPUs (Intel Xeon).", "r²SCAN single point with electric field gradients on a coarser k-mesh as a check (15 atoms, 361 k-points): 32 s on 4 vCPUs (Intel Xeon).", "r²SCAN single point (15 atoms, 361 k-points): 23 s on 16 vCPUs (Intel Xeon).", "Together these used 13 vCPU-minutes."]}}